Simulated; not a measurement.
{"formula": "PbSnTe2", "space_group": "R3m", "property": "surface energy and band edges", "of": {"face": "(0 1 -1 5)", "terminations": ["half a plane of Te, with half a plane of Pb at 0.09 Å and SnTe at 2.67 Å beneath it as cut", "half a plane of Pb, with half a plane of Te at 0.09 Å and SnTe at 0.43 Å beneath it as cut"]}, "method": {"name": "r²SCAN+rVV10 on a slab", "program": "dft"}, "notes": ["The cut isn't flat, but goes round some atoms.", "The cut breaks 7.7 Sn–Te (3.03 to 3.33 Å) and 2.2 Pb–Te (3.10 Å) bonds per nm², besides 3.3 Pb–Te (3.60 Å) contacts, for the two new faces together.", "The slab's two sides differ, so its energy and stress are their means, and any pair of numbers is in the order of the terminations.", "The slab is bare and stoichiometric. A learned potential (PET-OMat) chose its cut.", "The values leave out spin–orbit coupling.", "The remaining notes are on the crystal's structure and ground state.", "Without spin–orbit coupling, the gap in r²SCAN+rVV10 of a compound of Pb, Bi or Po can be far wider than the real one, as it is in PbTe and Bi₂Te₃.", "With spin–orbit coupling a gap in r²SCAN+rVV10 is usually too narrow, so it needn't be nearer the real one than the gap without."], "caution": "Some of these results are doubtful; see the notes after them.", "values": {"mean_surface_energy_J_per_m2": null, "ionisation_energy_eV": null, "electron_affinity_eV": null}, "structure": {"cell": {"a": 4.42, "c": 24.235}, "sites": [["Pb", "3a", 0, 0, 0], ["Sn", "3a", 0, 0, 0.172], ["Te", "3a", 0, 0, 0.5937], ["Te", "3a", 0, 0, 0.7713]], "relaxed_in": "r²SCAN+rVV10", "starting_structure": "a calculated one from the Alexandria database", "slab": {"atoms": 56, "thickness_A": 21.0, "surface_cell": {"a": 4.42, "b": 20.59, "gamma": 90.0}}}, "ground_state": {"method": "r²SCAN+rVV10", "program": "dft", "energy_above_hull_meV_per_atom": 58, "magnetic_order": "none"}, "notes_on_the_results": {"notes": ["As cut, the slab seems to have an electric field inside, from a polar cut or from charge that passes between its sides, and it wasn't relaxed. Another termination of this face needn't have one. Such a field tilts a slab's levels, and makes its energy depend on its thickness. So its figures are unreliable, and none is given as a value.", "The remaining notes are on the crystal's structure and ground state.", "Another structure of this formula, one from the Materials Project in space group R-3m, lies 53 meV per atom below the crystal."], "on_the_method": {"known_error": "None applies, since it gives no value."}}, "run_times": {"this_property": ["The learned potential PET-OMat, first guess at the structure, which DFT may not use (4 atoms): 7 s on 4 vCPUs (Intel Xeon).", "The learned potential PET-OMat, screening and relaxations of candidate slabs, 6 runs (at most 128 atoms): from 18 s (1 face) to 3.3 min (12 faces) on 16 vCPUs, summing to 5.7 min.", "r²SCAN+rVV10 single point, 33 runs: from 15 s (12 atoms, 169 k-points, cell with vacuum) to 3.7 min (24 atoms, 91 k-points, cell with vacuum) on 16 vCPUs, summing to 31 min.", "r²SCAN+rVV10 single point, 18 runs: from 10 s (4 atoms, 245 k-points) to 1.7 min (4 atoms, 1,716 k-points) on 4 vCPUs (AMD EPYC), summing to 11 min.", "r²SCAN+rVV10 relaxation in a fixed cell, 9 runs (cell with vacuum): from 34 s (20 atoms, 15 k-points, 7 steps) to 78 s (40 atoms, 10 k-points, 8 steps) on 16 vCPUs (AMD EPYC), summing to 7.2 min.", "r²SCAN+rVV10 single point with band energies, 4 runs (21 k-points, bands at 21 k-points, cell with vacuum): from 43 s (28 atoms) to 1.7 min (40 atoms) on 16 vCPUs, summing to 4.9 min.", "r²SCAN+rVV10 single point with band energies, 2 runs (4 atoms, bands at 1 k-point): 6 s (108 k-points) and 8 s (196 k-points) on 4 vCPUs (AMD EPYC).", "HSE06 single point with band energies (4 atoms, 108 k-points, bands at 9 k-points): 20 s on 16 vCPUs (AMD EPYC).", "HSE06 single point, 4 runs (8 k-points, cell with vacuum): from 7.0 min (20 atoms) to 23 min (28 atoms) on 16 vCPUs (AMD EPYC), summing to 60 min.", "Together these used 30 vCPU-hours.", "These runs were for 13 cuts of its faces together."]}}